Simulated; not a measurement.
{"formula": "TiW2AlC2", "space_group": "P6_3/mmc", "property": "surface energy and work function", "of": {"face": "(1 0 -1 0)", "termination": "0.5 Al (out of TiAl), with W (out of WC) at 0.86 Å, C (out of WC) at 1.72 Å, TiAl0.5 (out of TiAl) at 2.58 Å and WC at 3.44 Å beneath it as cut"}, "method": {"name": "r²SCAN on a slab", "program": "dft", "known_error": "In our r²SCAN tests, work functions were 0.2 eV too low on average and up to 0.7 (37 faces of 16 crystals), and five elements' mean surface energies within 21% of measurement; compounds' are untested."}, "notes": ["The surface stress is rough: in our test on one face of a metal, it went from 0.8 to 1.9 N/m with the mesh and the thickness.", "The cut isn't flat, but goes round some atoms.", "The cut breaks 14.2 Ti–W (3.05 Å), 14.2 W–W (2.98 Å), 7.1 Al–Al (2.98 Å), 7.1 Ti–C (2.15 Å), 7.1 Ti–Ti (2.98 Å), 7.1 W–Al (2.79 Å) and 7.1 W–C (2.12 Å) bonds per nm², for the two new faces together.", "The slab is bare and stoichiometric. A learned potential (PET-OMat) chose its cut and starting positions, from which r²SCAN relaxed it. A reconstruction may have been missed, and no other thickness was tried.", "The values leave out spin–orbit coupling."], "structure": {"cell": {"a": 2.978, "c": 18.852}, "sites": [["Ti", "2a", 0, 0, 0], ["W", "4f", "1/3", "2/3", 0.1337], ["Al", "2b", 0, 0, 0.25], ["C", "4f", "1/3", "2/3", 0.5681]], "relaxed_in": "r²SCAN", "starting_structure": "a calculated one from the Open Quantum Materials Database", "slab": {"atoms": 48, "thickness_A": 10.3, "surface_cell": {"a": 2.98, "b": 18.85, "gamma": 90.0}}}, "values": {"surface_energy_J_per_m2": 2.03, "work_function_eV": 4.01, "tensile_surface_stress_averaged_over_directions_N_per_m": 1.6, "outer_atoms_move_out_from_slab_middle_A": {"Al": -0.14}}, "ground_state": {"method": "r²SCAN", "program": "dft", "energy_above_hull_meV_per_atom": 22, "magnetic_order": "none"}, "run_times": {"this_property": ["The learned potential PET-OMat, first guess at the structure, which DFT may not use (12 atoms): 8 s on 4 vCPUs (Intel Xeon).", "The learned potential PET-OMat, screening and relaxations of candidate slabs, 4 runs: from 22 s (at most 112 atoms, 1 face) to 2.0 min (at most 112 atoms, 13 faces) on 16 vCPUs (Intel Xeon), summing to 4.7 min.", "r²SCAN relaxation in a fixed cell, 3 runs (cell with vacuum): from 10 s (12 atoms, 169 k-points, 4 steps) to 4.1 min (60 atoms, 26 k-points, 7 steps) on 16 vCPUs, summing to 5.0 min.", "r²SCAN single point, 2 runs (57 k-points, cell with vacuum): 76 s (48 atoms) and 98 s (60 atoms) on 16 vCPUs.", "r²SCAN single point, 4 runs (12 atoms): from 27 s (361 k-points, cell with vacuum) to 2.7 min (1,482 k-points) on 4 vCPUs (Intel Xeon), summing to 5.1 min.", "Together these used 3.7 vCPU-hours.", "These runs were for 3 cuts of its faces together."]}}